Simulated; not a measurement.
{"title": "On MgCl₂(10-14), one Mg atom takes 1 NH₃", "sort": "ligand addition", "process": "A model of a step in thermal atomic layer etching. Materials and reagents are varied systematically, so this pair needn't be a known or workable etch.", "surface": "MgCl₂(10-14). The reacting atom is one of the top Mg atoms, chosen for its low coordination. It starts with 5 Cl as neighbours, of which no Cl is terminal.", "notation": "Each energy is that of its equation's right side less the left, so it's negative where energy is released. What isn't in square brackets is a gas.", "series": [{"series": "On chlorides, heavier halides and chlorinated surfaces, a metal atom takes 1 NH₃", "what_changes": "the surface", "here": "MgCl₂(10-14)"}, {"series": "On the (10-14) face of a dichloride of the CdCl₂ type, a metal atom takes 1 NH₃", "what_changes": "the compound", "here": "MgCl₂"}, {"series": "On MgCl₂(10-14), one Mg atom takes 1 of a neutral base", "what_changes": "the ligand", "here": "NH₃"}, {"series": "On MgCl₂(10-14), one Mg atom takes one NH₃ after another", "what_changes": "their number", "here": 1}], "method": {"slab": "The slab was cut from the crystal, at r²SCAN+rVV10's lattice, as a stoichiometric and nonpolar one whose ending the learned potential PET-MAD chose. Both its sides were relaxed in r²SCAN+rVV10 before its lowest atoms were held. For this record DFT relaxed all but the 18 held atoms of the slab's 72 (Mg₂₄Cl₄₈), in a periodic cell of 13.03 by 13.03 Å at 113° (1.56 nm²) that is 27.5 Å high.", "dft": "Plane-wave PAW DFT in our DFT code, with a cutoff of 570 eV (around which the plane waves fade out), the Γ point alone, Gaussian smearing of 0.02 eV and a dipole correction. Each gas is one molecule in a box, at the same cutoff. Structures were converged on r²SCAN+rVV10's own forces, to 0.03 eV/Å unless a doubt says otherwise, by our optimiser, in which a learned potential only chooses the next point. Each energy is then a single point with a search for lower electronic states, magnetic ones included. The values in HSE06-D3(BJ), rev-vdW-DF2, RPBE and ωB97M-V are such single points on r²SCAN+rVV10's structures, and not those methods' own minima or saddles. RPBE has no dispersion term, so can put a state that dispersion binds, as it does a large adsorbed molecule, far too high.", "search": "Each changed surface was searched with the potential PET-MAD-S 1.6, learned from r²SCAN without spin, with D3(BJ) added, in 144 to 480 relaxations from random starts, short hot dynamics, ligands placed anew and hops of anions. Only forms in which every ligand is whole and bonded to the reacting atom, and no other metal atom has moved by over 1.6 Å, were counted. Those counts include a deeper search, from new starts and with more moves of anions, for the surface without its Mg atom and 2 Cl. The vacancy was also searched without the limit on moves, which gained 0.1 eV at most. Molecules' shapes and spins were searched with the learned potential OrbMol-v2. DFT relaxed the lowest one or few of each, and its own lowest is given. A lower form may exist.", "crystal": "The bulk crystal is MgCl₂ in the space group R-3m, relaxed in r²SCAN+rVV10, with a 7×7×7 mesh of k-points."}, "known_errors": ["This sort of step hasn't been checked against measurements on surfaces.", "A search with twice the effort and another seed led DFT to a form of one of the changed surfaces over 0.1 eV lower in 11 of 46 repeated cases (by up to 1.33 eV). Those repeats were made without any deeper search. On halides, slabs with 1.5 to 2.1 times the atoms changed 12 cases' energies by 0.076 eV on average (2.1% of their mean size), and by at most 0.22. VASP, on the same structures and where it found the same total moments, changed 26 cases' energies by 0.035 eV on average (1.3% of their mean size), and by at most 0.18. A finer k-mesh changed 24 cases' energies by 0.007 eV on average (0.2% of their mean size), and by at most 0.08.", "With two or more ligands on the atom, one search alone can miss a far lower form. ", "Molecules and crystals passed our check of the changes between like cases, against measured or tabulated enthalpies, which include the vibrations that these energies lack. r²SCAN+rVV10's mean errors, with their shares of the enthalpies' mean size, were 0.17 eV (5%) for 19 sublimations of halides, 0.10 eV (9%) for 13 gaseous dimers and adducts, 0.31 eV (33%) for 9 gas reactions that each exchange two to four F for Cl (half of it from InF₃ alone) and 0.33 eV (35%) for 4 reactions that form gaseous acetylacetonates. In the first two groups its values mostly lie above the enthalpies. On r²SCAN+rVV10's structures the four shares were 4, 8, 50 and 52% in HSE06-D3(BJ); 11, 10, 39 and 46% in rev-vdW-DF2; 43, 42, 41 and 53% in RPBE; 4, 5, 35 and 24% in ωB97M-V.", "Energies are electronic ones, extrapolated to no smearing, with no zero-point, thermal or entropy terms and no spin–orbit coupling. They hold for this slab and coverage, and the slab's size wasn't varied for this case.", "These are differences between minima. No barrier was calculated, nor any decomposition of the ligands, and each gas is the one written molecule, though some would condense or form larger ones."], "values": [{"quantity": "energy to take up the last ligand", "definition": "[the starting surface] + NH₃ → [the surface with 1 NH₃ on its Mg atom]", "eV": {"r²SCAN+rVV10": -1.15, "HSE06-D3(BJ)": -1.12, "rev-vdW-DF2": -1.05, "RPBE": -0.73, "ωB97M-V": -1.15}, "agreement": "The 4 methods with dispersion agree on the sign, and span 0.10 eV, or 9% of r²SCAN+rVV10's value. RPBE, without dispersion, has the same sign as r²SCAN+rVV10."}, {"quantity": "energy for the atom to leave with its ligands", "definition": "[the surface with 1 NH₃ on its Mg atom] → [the surface without its Mg atom and 2 Cl] + MgCl₂(NH₃)", "eV": {"r²SCAN+rVV10": 3.22, "HSE06-D3(BJ)": 3.31, "rev-vdW-DF2": 2.91, "RPBE": 1.66, "ωB97M-V": 3.27}, "agreement": "The 4 methods with dispersion agree on the sign, and span 0.40 eV, or 12% of r²SCAN+rVV10's value. RPBE, without dispersion, has the same sign as r²SCAN+rVV10."}, {"quantity": "energy for the atom to leave as its plain halide", "definition": "[the starting surface] → [the surface without its Mg atom and 2 Cl] + MgCl₂", "eV": {"r²SCAN+rVV10": 3.39, "HSE06-D3(BJ)": 3.48, "rev-vdW-DF2": 3.07, "RPBE": 1.98, "ωB97M-V": 3.39}, "agreement": "The 4 methods with dispersion agree on the sign, and span 0.41 eV, or 12% of r²SCAN+rVV10's value. RPBE, without dispersion, has the same sign as r²SCAN+rVV10."}, {"quantity": "energy of the whole removal from this site", "definition": "[the starting surface] + NH₃ → [the surface without its Mg atom and 2 Cl] + MgCl₂(NH₃)", "eV": {"r²SCAN+rVV10": 2.06, "HSE06-D3(BJ)": 2.19, "rev-vdW-DF2": 1.87, "RPBE": 0.94, "ωB97M-V": 2.12}, "agreement": "The 4 methods with dispersion agree on the sign, and span 0.32 eV, or 16% of r²SCAN+rVV10's value. RPBE, without dispersion, has the same sign as r²SCAN+rVV10."}, {"quantity": "energy of the whole removal from the bulk crystal", "definition": "[one Mg atom's share of the bulk crystal] + NH₃ → MgCl₂(NH₃)", "eV": {"r²SCAN+rVV10": 1.39, "HSE06-D3(BJ)": 1.49, "rev-vdW-DF2": 1.21, "RPBE": 0.48, "ωB97M-V": 1.43}, "agreement": "The 4 methods with dispersion agree on the sign, and span 0.28 eV, or 20% of r²SCAN+rVV10's value. RPBE, without dispersion, has the same sign as r²SCAN+rVV10."}], "states": {"about": "All of these are r²SCAN+rVV10's, unless a key names another method. An atom's number is its place in the cell, and a bonded neighbour is any atom within about 1.3 times the sum of the covalent radii. A slab's gap and edges are those of the whole thin slab at its k-points, surface states and underside included, so they aren't the material's own. Where a molecule has no bound empty level, its LUMO is a state of its box. The dipole is the whole cell's, and is positive where its positive end is on top. Numbers differ from state to state. Positions are those of the reacting atom, its ligands and their bonded neighbours, or of the atoms around a vacancy, with the vacuum along +z.", "each": [{"state": "the starting surface", "formula": "Mg₂₄Cl₄₈", "bonded_neighbours_Å": {"Mg24": "Cl66 2.39, Cl61 2.39, Cl48 2.44, Cl58 2.56, Cl59 2.56"}, "bonds_that_tie_it_to_the_surface_Å": {"Mg24": [2.39, 2.39, 2.44, 2.56, 2.56]}, "bader_charges_e": {"Mg24": 1.74}, "gap_eV": {"r²SCAN+rVV10": 6.11, "HSE06-D3(BJ)": 6.69}, "band_edges_from_the_vacuum_eV": {"r²SCAN+rVV10": {"highest_filled": -7.84, "lowest_empty": -1.73}, "HSE06-D3(BJ)": {"highest_filled": -8.43, "lowest_empty": -1.74}}, "dipole_e_Å": 0.01, "positions_Å": "Mg24 9.83 1.74 13.87; Cl48 9.98 1.96 11.45; Cl58 9.31 4.24 13.98; Cl59 12.34 2.24 13.98; Cl61 10.53 -0.49 14.39; Cl66 7.51 1.51 14.39"}, {"state": "the surface with 1 NH₃ on its Mg atom", "formula": "Mg₂₄NH₃Cl₄₈", "bonded_neighbours_Å": {"Mg24": "N73 2.15, Cl66 2.44, Cl61 2.44, Cl48 2.54, Cl58 2.63, Cl59 2.63"}, "bonds_that_tie_it_to_the_surface_Å": {"Mg24": [2.44, 2.44, 2.54, 2.63, 2.63]}, "ligands'_bonds_to_metal_atoms_Å": ["NH₃: N73–Mg24 2.15"], "rise_from_its_starting_place_Å": 0.28, "bader_charges_e": {"Mg24": 1.74, "N73": -1.18, "sum over the ligands": 0.03}, "gap_eV": {"r²SCAN+rVV10": 6.06, "HSE06-D3(BJ)": 6.61}, "band_edges_from_the_vacuum_eV": {"r²SCAN+rVV10": {"highest_filled": -7.2, "lowest_empty": -1.14}, "HSE06-D3(BJ)": {"highest_filled": -7.79, "lowest_empty": -1.18}}, "dipole_e_Å": 0.56, "positions_Å": "Mg24 9.87 1.80 14.15; Cl48 9.99 1.98 11.62; Cl58 9.24 4.35 14.00; Cl59 12.46 2.21 14.00; Cl61 10.57 -0.53 14.35; Cl66 7.45 1.53 14.36; N73 10.13 2.18 16.26; H74 9.23 2.33 16.71; H75 10.70 3.00 16.44; H76 10.56 1.39 16.72"}, {"state": "NH₃", "formula": "NH₃", "bader_charges_e": {"N1": -1.05}}, {"state": "the surface without its Mg atom and 2 Cl", "formula": "Mg₂₃Cl₄₆", "bonded_neighbours_Å": {"Cl46": "Mg20 2.39, Mg17 2.39", "Cl63": "Mg23 2.30, Mg17 2.50", "Cl57": "Mg15 2.29, Mg20 2.50", "Mg17": "Cl46 2.39, Cl63 2.50, Cl49 2.51, Cl56 2.58, Cl44 2.59, Cl32 2.61", "Mg23": "Cl63 2.30, Cl62 2.34, Cl56 2.39, Cl54 2.40", "Mg15": "Cl57 2.29, Cl59 2.34, Cl47 2.39, Cl58 2.40", "Cl56": "Mg23 2.39, Mg14 2.50, Mg17 2.58", "Mg14": "Cl44 2.46, Cl31 2.47, Cl40 2.47, Cl56 2.50, Cl41 2.53, Cl54 2.54"}, "gap_eV": {"r²SCAN+rVV10": 5.61, "HSE06-D3(BJ)": 6.21}, "dipole_e_Å": 0.23, "positions_Å": "Mg14 6.40 6.47 11.41; Mg15 13.34 -0.01 13.90; Mg17 9.42 4.27 11.63; Mg23 6.79 4.21 13.86; Cl46 9.98 1.95 11.47; Cl56 6.86 4.01 11.48; Cl57 12.39 2.07 14.11; Cl63 9.07 4.16 14.10"}, {"state": "MgCl₂(NH₃)", "formula": "MgNH₃Cl₂", "bonded_neighbours_Å": {"Mg1": "N4 2.13, Cl2 2.21, Cl3 2.21"}, "bader_charges_e": {"Mg1": 1.71, "Cl2": -0.87, "Cl3": -0.87, "N4": -1.19}, "homo_lumo_gap_eV": {"r²SCAN+rVV10": 5.77, "HSE06-D3(BJ)": 6.13}, "positions_Å": "Mg1 8.41 8.99 8.49; Cl2 7.71 9.79 10.43; Cl3 9.50 9.32 6.60; N4 7.71 6.97 8.40; H5 6.79 6.87 8.82; H6 8.31 6.32 8.90; H7 7.66 6.64 7.44"}, {"state": "MgCl₂", "formula": "MgCl₂", "bonded_neighbours_Å": {"Mg1": "Cl3 2.17, Cl2 2.17"}, "bader_charges_e": {"Mg1": 1.7, "Cl3": -0.85}}]}, "run_times": ["r²SCAN+rVV10 relaxation in our DFT code, with the learned potential PET-MAD choosing the steps, 4 runs (69 to 76 atoms): 32 to 43 s each on 16 vCPUs (AMD EPYC).", "r²SCAN+rVV10 single point in our DFT code, with a search for lower electronic states, 4 runs (69 to 76 atoms): 41 to 52 s each on 16 vCPUs (AMD EPYC).", "search for low forms with the learned potential PET-MAD and D3(BJ), 5 runs (69 to 76 atoms): 631 to 1,214 s each on 16 vCPUs (AMD EPYC, Intel Xeon).", "search for low forms with the learned potential PET-MAD and D3(BJ) (72 atoms): 711 s on 32 vCPUs (AMD EPYC).", "rev-vdW-DF2 single point in our DFT code, with a search for lower electronic states, 4 runs (69 to 76 atoms): 30 to 38 s each on 16 vCPUs (AMD EPYC).", "RPBE single point in our DFT code, with a search for lower electronic states, 4 runs (69 to 76 atoms): 20 to 24 s each on 16 vCPUs (AMD EPYC).", "HSE06-D3(BJ) single point in our DFT code, with a search for lower electronic states, 4 runs (69 to 76 atoms): 12 to 16 s each on one H200.", "ωB97M-V single point in our DFT code, with a search for lower electronic states, 4 runs (69 to 76 atoms): 26 to 31 s each on one H200.", "search for a molecule's low forms with the learned potential OrbMol-v2, 3 runs (3 to 7 atoms): 8 to 17 s each on 8 vCPUs (AMD EPYC).", "r²SCAN+rVV10 relaxation of a molecule in our DFT code, with the learned potential OrbMol-v2 choosing the steps, 3 runs (3 to 7 atoms): 14 to 19 s each on 16 vCPUs (AMD EPYC).", "r²SCAN+rVV10 single point of a molecule in our DFT code, with a search for lower electronic states, 3 runs (3 to 7 atoms): 36 to 38 s each on 8 vCPUs (AMD EPYC).", "rev-vdW-DF2 single point of a molecule in our DFT code, with a search for lower electronic states, 3 runs (3 to 7 atoms): 23 to 32 s each on 8 vCPUs (AMD EPYC).", "RPBE single point of a molecule in our DFT code, with a search for lower electronic states, 3 runs (3 to 7 atoms): 12 to 17 s each on 8 vCPUs (AMD EPYC).", "HSE06-D3(BJ) single point of a molecule in our DFT code, with a search for lower electronic states, 3 runs (3 to 7 atoms): 23 to 38 s each on 8 vCPUs (AMD EPYC).", "ωB97M-V single point of a molecule in our DFT code, with a search for lower electronic states, 2 runs (3 to 4 atoms): 52 to 68 s each on 8 vCPUs (AMD EPYC).", "a run of our DFT code that needed more memory (7 atoms): 45 s on 8 vCPUs (AMD EPYC).", "ωB97M-V single point of a molecule in our DFT code, with a search for lower electronic states (7 atoms): 19 s on one H200.", "r²SCAN+rVV10 single point of the bulk crystal in our DFT code, with a search for lower electronic states (3 atoms): 4 s on 16 vCPUs (AMD EPYC).", "rev-vdW-DF2 single point of the bulk crystal in our DFT code, with a search for lower electronic states (3 atoms): 4 s on 16 vCPUs (AMD EPYC).", "RPBE single point of the bulk crystal in our DFT code, with a search for lower electronic states (3 atoms): 4 s on 16 vCPUs (AMD EPYC).", "HSE06-D3(BJ) single point of the bulk crystal in our DFT code, with a search for lower electronic states (3 atoms): 69 s on 16 vCPUs (AMD EPYC).", "ωB97M-V single point of the bulk crystal in our DFT code, with a search for lower electronic states (3 atoms): 16 s on one H200."]}